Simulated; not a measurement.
{"formula": "Cu2MgO4", "space_group": "I4_1/a", "property": "effective masses", "method": {"name": "r²SCAN without spin–orbit coupling or phonons, as the bare bands' conductivity masses, averaged over each edge's carriers at 300 K", "program": "The DFT code and BoltzTraP2 26.3.1"}, "notes": ["A carrier's mass is the harmonic mean over directions.", "The distance to the next band is the least at one k-point, among the states within 0.1 eV of the edge.", "Coordinates of k are in the reciprocal axes of the conventional cell.", "The remaining notes are on the crystal's structure and ground state.", "In our tests on oxides and fluorides of Cu or Ag that is beyond divalent, the gap in r²SCAN was typically 45 to 65% narrower than HSE06's, which may itself be too wide."], "caution": "Some of these results are doubtful; see the notes after them.", "values": {"electron_mass_mₑ": 1.9, "electron_masses_by_direction_mₑ": {"in the ab plane": 1.5, "along c": 4.2}, "electron_density_of_states_mass_mₑ": 2.3, "effective_density_of_conduction_states_at_300_K_per_cm3": 8.5e+19, "conduction_bottom_at": "Γ", "distance_to_the_next_conduction_band_eV": 0.8, "hole_mass_mₑ": 5.1, "hole_masses_by_direction_mₑ": {"in the ab plane": 5.6, "along c": 4.3}, "hole_density_of_states_mass_mₑ": 11, "effective_density_of_valence_states_at_300_K_per_cm3": 9.4e+20, "valence_top_at": "near k = (0.16, 0.48, 0)", "distance_to_the_next_valence_band_eV": 0.15}, "structure": {"origin_choice": 2, "cell": {"a": 5.369, "c": 9.312}, "sites": [["Cu", "8c", 0, 0, 0], ["Mg", "4b", 0, 0.25, 0.625], ["O", "16f", 0.1568, 0.0468, 0.8272]], "relaxed_in": "r²SCAN", "starting_structure": "a calculated one from the Materials Project"}, "ground_state": {"method": "r²SCAN", "program": "dft", "energy_above_hull_meV_per_atom": 11, "magnetic_order": "none"}, "notes_on_the_results": {"notes": ["HSE06 puts the valence top at Γ, so the holes' masses may differ from these.", "The gap of these bands, 0.92 eV, is well under HSE06's with spin–orbit coupling, 2.12, but HSE06 can overstate the gaps of such compounds, so either may be the nearer.", "The remaining notes are on the crystal's structure and ground state.", "The crystal's relaxation moved far from the starting structure."], "on_the_method": {"known_error": "We have no test on bands as narrow as its holes', whose masses depend strongly on the functional, and whose real carriers often hop as small polarons."}}, "run_times": {"this_property": ["r²SCAN single point with band energies, 2 runs (14 atoms, 6×6×6 k-mesh): 6 s (bands at 1 k-point) and 13 s (bands at 67 k-points) on 4 vCPUs (AMD EPYC).", "r²SCAN single point with band energies, 4 runs (14 atoms, 6×6×6 k-mesh): from 7 s (bands at 163 k-points) to 13 s (bands at 320 k-points) on 16 vCPUs, summing to 42 s.", "BoltzTraP2, band interpolation and Boltzmann transport (14 atoms, 6 bands, 487 irreducible k-points): 10 s on 4 vCPUs (AMD EPYC).", "Together these used 13 vCPU-minutes."]}}